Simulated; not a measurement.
{"formula": "MnPd9Te2", "space_group": "P4/mmm", "property": "magnetic ground state among collinear orders", "method": {"name": "r²SCAN", "program": "dft", "known_error": "On metals of V to Ni other than oxides and halides in our tests, it told rightly whether a magnet has a net moment or is an antiferromagnet in 82 of 96, made strong magnets' net moments 14% too large on average, and gave moments to 13 of 22 that have no magnetic order. Its competing phases and elements may have used any of our builds. Put on one zero, their energies agreed within 0.13 meV per atom in nine of ten, but about one magnetic run in fifty ended in another state."}, "notes": ["The moments are spins alone, and a site's is that within a sphere whose radius is about 0.4 of its atom's shortest bond.", "A label such as Pd1 counts that element's sites, in the structure's order.", "The values with spin–orbit coupling rest on a further run, with no atom moved and the spins started along c. All the others leave it out.", "Moments that are too large can reverse the polarisation's sign, as they do in iron.", "In our tests r²SCAN made most magnetic metals' net moments too large, a few by over half. A weak moment can be several times too large, and even a large one may not be real."], "caution": "Some of these results are doubtful; see the notes after them.", "values": {"magnetic_order": "ferromagnetic", "kind_of_order_is_decided_in_this_method": true, "net_moment_μB_per_formula_unit": 4.71, "magnetisation_T": 0.28, "site_moments_μB": {"Mn": 4.25, "Pd1": 0.11, "Pd4": 0.06}, "spin_polarisation_at_fermi_level_percent": -10, "with_spin_orbit": {"sizes_of_spin_moments_μB": {"Mn": 4.24}, "net_spin_moment_μB_per_formula_unit": 4.69}, "without_it_on_the_same_k_points": {"sizes_of_spin_moments_μB": {"Mn": 4.25}, "net_spin_moment_μB_per_formula_unit": 4.7}, "list_of_orders": [{"order": "parallel spins", "energy_meV_per_magnetic_atom": 0}, {"order": "spins opposed in half of the Mn–Mn pairs at 4.02 Å and all at 11.94 Å", "energy_meV_per_magnetic_atom": 7.4}, {"order": "spins opposed in 1/4 of the Mn–Mn pairs at 4.02 Å and none at 11.94 Å", "energy_meV_per_magnetic_atom": 9.6}, {"order": "spins opposed in half of the Mn–Mn pairs at 4.02 Å and none at 11.94 Å", "energy_meV_per_magnetic_atom": 12.5}, {"order": "spins opposed in all of the Mn–Mn pairs at 4.02 Å and none at 11.94 Å", "energy_meV_per_magnetic_atom": 33}]}, "structure": {"cell": {"a": 4.022, "c": 11.939}, "sites": [["Mn", "1a", 0, 0, 0], ["Pd", "1c", 0.5, 0.5, 0], ["Pd", "2e", 0, 0.5, 0.5], ["Pd", "2h", 0.5, 0.5, 0.334], ["Pd", "4i", 0, 0.5, 0.1591], ["Te", "2g", 0, 0, 0.3222]], "relaxed_in": "r²SCAN", "starting_structure": "a calculated one from the Alexandria database"}, "ground_state": {"method": "r²SCAN", "program": "dft", "energy_above_hull_meV_per_atom": 79}, "notes_on_the_results": {"notes": ["By their coarse meshes of k-points, the list's energies can be several meV off.", "The polarisation is averaged over about 0.1 eV, and is negative since it favours the minority spin.", "This is the lowest state found from seven collinear starts. The list's distances and energies, per Mn, are from rougher runs with fewer k-points, on the structure relaxed from parallel spins. With the full k-points, and relaxed only where that promised a gain, the best other state lies 10.5 meV per Mn higher. The list leaves out further states, from +14.9 up."]}}